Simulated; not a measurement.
{"film": "amorphous In–Ga–Zn oxide (In:Ga:Zn = 3:1:2)", "defect": "an oxygen vacancy", "method": "Plane-wave PAW DFT in VASP 6.6.1, with the potentials In_d, Ga_d_GW, Zn, O and H, at 450 eV, in a periodic amorphous cell of about 72 metal atoms, made self-consistent at the one k-point (¼, ¼, ¼). Each run begins with a rough one in PBEsol, which in a charged cell gives a BRMIX warning, as it starts from neutral atoms. Every run is a single point at a structure that r²SCAN relaxed in our DFT code, in a cell that a learned potential had quenched. A defect's structure is a minimum from a search about one site. It needn't be the lowest there, nor its charge the stable one. The cell has one defect for about 100 O, and a uniform background cancels any charge. Its O are matched to the perfect film's by the least movement, which also names any vacant site, and a distance from the defect is from the nearest of that site and its H. r²SCAN and LAK are meta-GGAs, and HSE06 is a screened hybrid. A shift is a core electron's binding energy, as XPS sees it, less its element's mean in the perfect cell. An initial-state shift has no hole, and is that of the depth of r²SCAN's 1s level, for the metals too. A shift with the hole comes from the cost in total energy of taking an electron from one atom's O 1s, In 3d, Ga 2p or Zn 2p shell and out of the cell, while the valence electrons relax, without spin, and the atoms and the other core electrons are held. That cost less the 1s level's depth is set against its mean over eight O, or two atoms of that metal, drawn at random from the perfect cell, and the difference is added to the initial-state shift. A defect's cell is aligned with the perfect one on the levels of the half of the atoms that lie furthest from the defect. The atoms described are any hydroxyl's O, the nearest metal to any H on metal and, where electrons are trapped, the nearby metal or pair of metals whose spheres gain most s electrons in r²SCAN. Beside an H, those must also match the metals that hold the electrons in our DFT code. If that leaves no O or no metal, the most changed one is added, which is that within 4 Å whose 1s level the defect moves most, up or down. In, Ga and Zn count as bonded to O within 2.65, 2.35 and 2.5 Å, and to H within 2.45, 2.2 and 2.25, and H to O within 1.3.", "film's_making": "The film is modelled by 7 cubic, periodic and stoichiometric cells of 168 atoms, with no surface and no hydrogen of their own. A learned potential cooled each from a melt, at 10 K/ps from 1,900 to 700 K, at no pressure. 1 more of this film's cells was dropped for beginning to crystallise. r²SCAN relaxed the cells to zero pressure, though a cube keeps a shear stress of about 1 GPa, and aged them: it put a vacancy (neutral, and +2) or a proton at each O, or a hydride beside each metal atom, relaxed, undid that and relaxed again, and kept any form that was over 0.04 eV lower with no O–O or metal–metal bond. A wider search can still find lower ones. A sputtered or ALD film isn't made so, and its structure may differ.", "known_errors": "An initial-state shift can have the wrong sign beside a defect: in our first 450 or so defects, r²SCAN's hole added 0.4 to 1.0 eV at a hydroxyl, and took 0.3 to 1.0 eV from a metal with trapped electrons, 0.2 ± 0.1 from a hydride's metal and 0.1 ± 0.2 from an O beside a vacancy. Beside a charged defect that was alone, with no free carriers, the shifts would be roughly 0.2 eV higher for each positive charge and lower for each negative one, which can be 100% of them, and that isn't added. The few drawn atoms leave the zero of the shifts with a hole unsure by about 0.04 eV, or 8% of a shift of 0.5 eV. In five defects' cells, a cutoff of 600 eV or four k-points moved r²SCAN's shifts by at most 0.01 eV, or 2% of their mean size. Between gases, such shifts were within about 5% of those of PySCF with all electrons, though each metal had only two or three gases. No larger cell was tried, and no second code has repeated a film.", "lab_check": "Against hydroxyls' measured O 1s shifts in eight crystalline hydroxides and oxyhydroxides, r²SCAN's were 14% (0.16 eV) off on average, mostly too small, which passes our bar of 25%. LAK's and HSE06's were 12% off. In amorphous InGaZnO₄, ZnGa₂O₄ and ZnAl₂O₄, seven separations of O 1s from a metal's line, less the same in that metal's own oxide, were 92% (0.23 eV) off in r²SCAN, which misses that bar, though the sources themselves scatter by 0.1 to 0.3 eV. The shifts of metal–metal bonds in GaSe and InSe had the right sign and were 33% too small, but are too few for a test. No shift at a vacancy or a hydride was checked.", "series": "XPS shifts: oxygen vacancies in amorphous In–Ga–Zn oxide (In:Ga:Zn = 3:1:2)", "cell": {"name": "cell 1, site 154", "atoms_with_no_defect": "In36 Ga12 Zn24 O96", "side_Å": 12.97, "film's_density_g/cm³": 6.19}, "charge": "+2", "metals_about_the_vacant_site_in_the_perfect_film": "InGaZn2", "atoms_within_4_Å_of_the_defect_or_described_below,_by_their_numbers_in_this_cell,_xyz_in_Å": "the vacant site: 0.00 0.00 0.00; Zn 68: -1.57 1.55 -0.55; In 17: 1.35 -0.76 -2.15; Zn 52: -1.92 -1.50 1.11; O 76: -0.46 -2.70 0.86; O 74: -0.48 1.77 2.22; Ga 41: 1.32 1.49 2.10; O 89: 1.35 1.41 -2.15; O 96: 2.82 -0.29 -0.63; O 83: -2.58 -1.51 -0.80; O 161: 2.02 2.29 0.60; O 105: -1.69 1.22 -2.36; Ga 47: 2.71 1.56 -0.89; O 144: 1.92 -0.14 2.63; O 110: 1.18 -2.73 -1.37; O 112: -0.57 -1.45 -3.00; O 128: -0.84 3.31 -0.18; In 10: -1.02 -2.97 -1.43; O 160: -2.73 -0.18 2.30; Zn 54: 1.35 -3.35 0.46; In 5: 3.32 -1.09 1.32; O 109: -3.41 1.97 -0.05; In 4: -2.49 -0.52 -3.06", "about_this_form": ["The perfect film here is a lower form of the cell, to which the search for this defect led, though the drawn atoms are the first form's."], "atoms": [{"line": "O 1s of atom 96", "is": "the most changed O within 4 Å", "neighbours_(and_how_many_O_each_metal_has)": "Ga at 1.87 Å (4 O), In at 2.17 Å (5 O), In at 2.17 Å (5 O)", "from_the_defect_Å": 2.91, "in_the_perfect_film": "Ga at 1.84 Å (4 O), Zn at 1.96 Å (4 O), In at 2.16 Å (6 O)", "moved_from_there_Å": 0.48, "initial-state_shift_in_r²SCAN_eV": 0.22, "of_which_the_change_from_the_perfect_film_eV": 0.38, "shift_with_the_hole_eV": {"r²SCAN": 0.25, "LAK": 0.28, "HSE06": 0.26}}, {"line": "Zn 2p of atom 68", "is": "the most changed metal within 4 Å", "neighbours": "O at 1.84, 1.93 and 1.96 Å; nearest metal In at 2.84 Å", "from_the_defect_Å": 2.28, "in_the_perfect_film": "O at 1.88, 1.98, 1.99 and 2.11 Å; nearest metal Zn at 2.96 Å", "moved_from_there_Å": 0.37, "initial-state_shift_in_r²SCAN_eV": 0.68, "of_which_the_change_from_the_perfect_film_eV": 0.64, "shift_with_the_hole_eV": {"r²SCAN": 0.61, "LAK": 0.6, "HSE06": 0.73}}], "other_atoms_within_4_Å": {"columns": "the atom (and its neighbours), its distance from the defect in Å, its initial-state shift in r²SCAN, and the change in that from the perfect film, in eV", "rows": ["In 17 (5 O, was 6 O) 2.65 0.35 0.14", "Zn 52 (4 O) 2.68 0.22 0.06", "O 76 (In2Zn2, was InZn2) 2.87 -0.60 0.16", "O 74 (InGaZn) 2.88 0.40 0.25", "Ga 41 (4 O) 2.89 0.12 -0.09", "O 89 (InGa2) 2.91 0.26 0.16", "O 83 (In2GaZn) 3.10 0.21 0.01", "O 161 (InGa2) 3.11 0.14 -0.13", "O 105 (In2Zn) 3.15 -0.54 0.18", "Ga 47 (4 O) 3.25 -0.06 0.00", "O 144 (In3Ga) 3.26 0.21 -0.12", "O 110 (In2Zn2) 3.28 0.06 -0.03", "O 112 (In3Zn) 3.38 0.25 0.03", "O 128 (InGaZn2) 3.42 0.48 0.02", "In 10 (6 O) 3.45 0.00 -0.01", "O 160 (In2Zn2) 3.58 0.37 -0.29", "Zn 54 (4 O) 3.64 -0.36 -0.10", "In 5 (5 O) 3.74 -0.08 -0.38", "O 109 (InZn3) 3.94 0.11 0.09", "In 4 (6 O) 3.98 -0.10 0.04"]}, "initial-state_shifts_in_r²SCAN_of_the_cell's_95_O": {"mean_change_from_the_perfect_film_of_the_13_within_4_Å_eV": 0.06, "greatest_eV": {"here": 0.8, "at_the_same_sites_in_the_perfect_film": 0.66}, "number_over_+0.8_eV": {"here": 1, "at_the_same_sites_in_the_perfect_film": 0}}, "rough_addition_to_the_shifts_beside_the_defect_if_it_were_alone,_with_no_background_or_free_carriers,_as_a_point_charge_in_the_film's_calculated_static_permittivity_eV": 0.37, "mean_seconds_for_one_hole_on_16_vCPUs,_with_the_last_two_starting_from_r²SCAN's_orbitals": {"the start in PBEsol": 229, "r²SCAN": 402, "LAK": 557, "HSE06": 2612}, "run_times": ["r²SCAN ground state, with core levels and field gradients, in VASP, 2 runs (167 to 168 atoms): 450 to 621 s each on 16 vCPUs (Intel Xeon).", "single points with a core hole in r²SCAN, then LAK, then HSE06, in VASP, 2 runs (167 atoms): 3,801 to 3,803 s each on 16 vCPUs (AMD EPYC, Intel Xeon).", "LAK ground state, with core levels and field gradients, in VASP (167 atoms): 905 s on 16 vCPUs (AMD EPYC).", "HSE06 ground state, with core levels and field gradients, in VASP (167 atoms): 3,667 s on 16 vCPUs (AMD EPYC)."]}